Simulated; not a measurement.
{"formula": "MgAs4", "space_group": "P4_12_12", "property": "effective masses", "method": {"name": "r²SCAN without spin–orbit coupling or phonons, as the bare bands' conductivity masses, averaged over each edge's carriers at 300 K", "program": "The DFT code and BoltzTraP2 26.3.1", "known_error": "In our tests against HSE06 with spin–orbit coupling, r²SCAN's mean masses were 8% off for the electrons of 12 semiconductors and 13% off for the holes of nine, which were mostly too light."}, "notes": ["A carrier's mass is the harmonic mean over directions.", "The distance to the next band is the least at one k-point, among the states within 0.1 eV of the edge.", "Coordinates of k are in the reciprocal axes of the conventional cell.", "The remaining notes are on the crystal's structure and ground state.", "The gap in r²SCAN is typically 20 to 30% too narrow, by our tests."], "structure": {"cell": {"a": 5.435, "c": 15.895}, "sites": [["Mg", "4a", 0.1974, 0.1974, 0], ["As", "8b", 0.0205, 0.9007, 0.1251], ["As", "8b", 0.0692, 0.676, 0.7975]], "relaxed_in": "r²SCAN", "starting_structure": "a measured one from the Crystallography Open Database"}, "values": {"electron_mass_mₑ": 1.3, "electron_masses_by_direction_mₑ": {"in the ab plane": 1.4, "along c": 1.3}, "electron_density_of_states_mass_mₑ": 2.7, "effective_density_of_conduction_states_at_300_K_per_cm3": 1.1e+20, "conduction_bottom_at": "near k = (0.07, 0.07, 0.05)", "distance_to_the_next_conduction_band_eV": 0.03, "hole_mass_mₑ": 1.2, "hole_masses_by_direction_mₑ": {"in the ab plane": 1.1, "along c": 1.2}, "hole_density_of_states_mass_mₑ": 1.2, "effective_density_of_valence_states_at_300_K_per_cm3": 3.5e+19, "valence_top_at": "Γ", "distance_to_the_next_valence_band_eV": 0.02}, "ground_state": {"method": "r²SCAN", "program": "dft", "energy_above_hull_meV_per_atom": 0, "magnetic_order": "none"}, "run_times": {"this_property": ["r²SCAN single point with band energies, 6 runs (20 atoms, 18 k-points): from 9 s (bands at 24 k-points) to 94 s (bands at 320 k-points) on 16 vCPUs (AMD EPYC), summing to 5.5 min.", "r²SCAN single point with band energies (20 atoms, 18 k-points, bands at 1 k-point): 10 s on 4 vCPUs (AMD EPYC).", "BoltzTraP2, band interpolation and Boltzmann transport (20 atoms, 10 bands, 554 irreducible k-points): 9 s on 4 vCPUs (AMD EPYC).", "Together these used 90 vCPU-minutes."]}}